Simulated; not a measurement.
{"formula": "V2Co9Al", "space_group": "P4/mmm", "property": "plasma frequency and Fermi velocity", "method": {"name": "r²SCAN", "program": "The DFT code and BoltzTraP2 26.3.1", "known_error": "In our tests on 28 metals, its plasma frequencies missed the measured ones by 13% in the median and were mostly too high, most of all in the magnets Fe and FeSn, at 1.7 and 2.6 times the measured."}, "notes": ["BoltzTraP2 interpolated the bands from 371 irreducible k-points. The sums over the Fermi surface are at 300 K, without spin–orbit coupling. The plasma frequency is Drude's, unscreened. All electrons are taken to have one mean free path λ, which isn't calculated. Correlations that make electrons heavier are left out.", "These are the figures of the magnetic order that is given, and can change much with that order.", "The remaining notes are on the crystal's structure and ground state.", "r²SCAN puts the magnetic metals Cr, Fe and Co too low in energy beside many of their compounds, so one that has been made can seem unstable, most of all where that element is among its competing phases.", "r²SCAN can give a metal moments that are too large, or that the real one lacks, and can choose the wrong order."], "values": {"plasma_frequency_eV": 3.46, "rms_fermi_velocity_1e5_m_per_s": 2.42, "resistivity_times_mean_free_path_1e-16_ohm_m2": 11.5, "lowest_plasma_frequency_eV": 2.67, "highest_plasma_frequency_eV": 3.79, "resistivity_times_mean_free_path_along_best_axis_1e-16_ohm_m2": 9.18, "resistivity_times_mean_free_path_along_worst_axis_1e-16_ohm_m2": 22.7, "spin_polarisation_of_current_percent": -42}, "structure": {"cell": {"a": 3.557, "c": 10.443}, "sites": [["V", "2g", 0, 0, 0.3313], ["Co", "1c", 0.5, 0.5, 0], ["Co", "2e", 0, 0.5, 0.5], ["Co", "2h", 0.5, 0.5, 0.3338], ["Co", "4i", 0, 0.5, 0.1699], ["Al", "1a", 0, 0, 0]], "relaxed_in": "r²SCAN", "starting_structure": "a calculated one from the Alexandria database"}, "ground_state": {"method": "r²SCAN", "program": "dft", "energy_above_hull_meV_per_atom": 102, "magnetic_order": "ferrimagnetic"}, "notes_on_the_results": {"notes": ["The plasma frequency is 3.79 eV in the ab plane and 2.67 along c, with a root mean square of 3.46.", "The resistivity times λ is 9.18 × 10⁻¹⁶ Ω m² in the ab plane and 22.7 along c, with a harmonic mean of 11.5.", "The mean plasma frequency is 1.85 eV for the majority spin and 2.92 eV for the minority spin, which add in squares. In these sums the two spins have 0.06 and 0.80 states per eV and atom, with root-mean-square velocities of 4.82 and 2.12 × 10⁵ m/s. With one relaxation time, the current's spin polarisation is 42%, in favour of the minority spin."]}, "run_times": {"this_property": ["r²SCAN single point with band energies, 5 runs (12 atoms, 726 k-points, spin-polarised): from 34 s (bands at 72 k-points) to 61 s (bands at 320 k-points) on 16 vCPUs (Intel Xeon), summing to 3.8 min.", "BoltzTraP2, band interpolation and Boltzmann transport, 3 runs (12 atoms, 23 bands): from 7 s (72 irreducible k-points) to 11 s (164 irreducible k-points) on 4 vCPUs (AMD EPYC), summing to 27 s.", "Together these used 63 vCPU-minutes."]}}